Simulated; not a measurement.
{"series": "Core levels of the products of the adsorption of compounds of Ta on hydroxylated monoclinic HfO₂(-111), with 2.3 terminal OH and 2.3 bridging OH per nm²", "what_changes": "the ligands", "about": "These values are gathered from the members' own records, and the series may have further members that aren't given here. A pair of members is compared in the methods that have both. The methods disagree on it if two put it in opposite orders, each by more than any stated margin, and it's otherwise too close to tell if one is within that margin. Signs are counted likewise. A percentage is null where the mean size is within the margin. Agreement between methods doesn't show that they're right.", "quantities": [{"quantity": "Ta 4f7/2 binding energy from the clean face's vacuum level, in eV", "methods_and_checks": ["Plane-wave PAW DFT in VASP 6.6.1, as the difference of total energies with and without a core hole, corrected on a surface for the hole's periodic images. Each functional takes the same structure, which r²SCAN+rVV10 in our DFT code relaxed, mostly from a learned potential's proposal. Each element's binding energies are tied to one measured line, so the functionals' agreement on their size shows little, and it's their changes between members that test them. The runs have a frozen core, and on our test molecules r²SCAN's 2p shifts of Al, Si, P and S were on average 6 to 7% larger than all-electron PySCF's, by up to 0.6 eV, and some metals' were off by as large a share or more. A small shift whose initial- and final-state parts nearly cancel can be off by a larger one. A member with unlike atoms of an element gives the sort that its note names. Unless the quantity names an element, that atom can be of another element from one member to the next, as the one that binds comes first. Outside metals each face has its own zero, its vacuum level, so a change of binding energy between faces includes that of their potentials, and spectra wouldn't show it as it stands. Members can differ in their site and coverage, and their own records have the known errors."], "members": [{"member": "Ta(NMe2)5", "note": "4f7/2 of Ta in C10H31N5Ta, bonded to 5 N, and to O of the surface; its sort is unchecked against measurements", "r²SCAN": 29.54, "HSE06": 29.53, "PBEsol": 28.99}, {"member": "Ta(NtBu)(NEt2)3", "note": "4f7/2 of Ta in C16H40N4Ta, bonded to 4 N, and to O of the surface; its sort is unchecked against measurements", "r²SCAN": 29.26, "HSE06": 29.16, "PBEsol": 28.82}], "agreement": {"margin": 0.1, "all methods": {"on_each_member's_sign": {"agree": 2, "disagree": 0}, "on_each_pair's_order": {"agree": 1, "disagree": 0}}, "HSE06 against r²SCAN": {"on_each_member's_sign": {"agree": 2, "disagree": 0}, "on_each_pair's_order": {"agree": 1, "disagree": 0}, "mean_difference": -0.055, "mean_absolute_difference_as_percent_of_the_mean_size": 0.2, "mean_absolute_difference_in_changes_between_members_as_percent_of_their_mean_size": 32.1}, "PBEsol against r²SCAN": {"on_each_member's_sign": {"agree": 2, "disagree": 0}, "on_each_pair's_order": {"agree": 1, "disagree": 0}, "mean_difference": -0.495, "mean_absolute_difference_as_percent_of_the_mean_size": 1.7, "mean_absolute_difference_in_changes_between_members_as_percent_of_their_mean_size": 39.3}}}, {"quantity": "shift of the named atom's line from the free molecule's, in eV", "methods_and_checks": ["Plane-wave PAW DFT in VASP 6.6.1, as the difference of total energies with and without a core hole, corrected on a surface for the hole's periodic images. Each functional takes the same structure, which r²SCAN+rVV10 in our DFT code relaxed, mostly from a learned potential's proposal. Each element's binding energies are tied to one measured line, so the functionals' agreement on their size shows little, and it's their changes between members that test them. The runs have a frozen core, and on our test molecules r²SCAN's 2p shifts of Al, Si, P and S were on average 6 to 7% larger than all-electron PySCF's, by up to 0.6 eV, and some metals' were off by as large a share or more. A small shift whose initial- and final-state parts nearly cancel can be off by a larger one. A member with unlike atoms of an element gives the sort that its note names. Unless the quantity names an element, that atom can be of another element from one member to the next, as the one that binds comes first. Outside metals each face has its own zero, its vacuum level, so a change of binding energy between faces includes that of their potentials, and spectra wouldn't show it as it stands. Members can differ in their site and coverage, and their own records have the known errors."], "members": [{"member": "Ta(NMe2)5", "note": "4f7/2 of Ta in C10H31N5Ta, bonded to 5 N, and to O of the surface; counted from free Ta(NMe2)5's Ta bonded to 5 N; its sort is unchecked against measurements", "r²SCAN": 0.17, "HSE06": 0.19, "PBEsol": 0.09}, {"member": "Ta(NtBu)(NEt2)3", "note": "4f7/2 of Ta in C16H40N4Ta, bonded to 4 N, and to O of the surface; counted from free Ta(NtBu)(NEt2)3's Ta bonded to 4 N; its sort is unchecked against measurements", "r²SCAN": 0.42, "HSE06": 0.44, "PBEsol": 0.37}], "agreement": {"margin": 0.1, "all methods": {"on_each_member's_sign": {"agree": 1, "disagree": 0, "too_close_to_tell": 1}, "on_each_pair's_order": {"agree": 1, "disagree": 0}}, "HSE06 against r²SCAN": {"on_each_member's_sign": {"agree": 2, "disagree": 0}, "on_each_pair's_order": {"agree": 1, "disagree": 0}, "mean_difference": 0.02, "mean_absolute_difference_as_percent_of_the_mean_size": 6.8, "mean_absolute_difference_in_changes_between_members_as_percent_of_their_mean_size": 0.0}, "PBEsol against r²SCAN": {"on_each_member's_sign": {"agree": 1, "disagree": 0, "too_close_to_tell": 1}, "on_each_pair's_order": {"agree": 1, "disagree": 0}, "mean_difference": -0.065, "mean_absolute_difference_as_percent_of_the_mean_size": 22.0, "mean_absolute_difference_in_changes_between_members_as_percent_of_their_mean_size": 12.0}}}, {"quantity": "N 1s binding energy from the clean face's vacuum level, in eV", "methods_and_checks": ["Plane-wave PAW DFT in VASP 6.6.1, as the difference of total energies with and without a core hole, corrected on a surface for the hole's periodic images. Each functional takes the same structure, which r²SCAN+rVV10 in our DFT code relaxed, mostly from a learned potential's proposal. Each element's binding energies are tied to one measured line, so the functionals' agreement on their size shows little, and it's their changes between members that test them. The runs have a frozen core, and on our test molecules r²SCAN's 2p shifts of Al, Si, P and S were on average 6 to 7% larger than all-electron PySCF's, by up to 0.6 eV, and some metals' were off by as large a share or more. A small shift whose initial- and final-state parts nearly cancel can be off by a larger one. A member with unlike atoms of an element gives the sort that its note names. Unless the quantity names an element, that atom can be of another element from one member to the next, as the one that binds comes first. Outside metals each face has its own zero, its vacuum level, so a change of binding energy between faces includes that of their potentials, and spectra wouldn't show it as it stands. Members can differ in their site and coverage, and their own records have the known errors."], "members": [{"member": "Ta(NMe2)5", "note": "1s of N in C10H31N5Ta, bonded to H, 2 C and Ta; its sort is unchecked against measurements", "r²SCAN": 404.62, "HSE06": 404.68, "PBEsol": 404.61}, {"member": "Ta(NtBu)(NEt2)3", "note": "1s of N in C16H40N4Ta, bonded to 2 C and Ta; its sort is unchecked against measurements", "r²SCAN": 402.58, "HSE06": 402.62, "PBEsol": 402.71}], "agreement": {"margin": 0.1, "all methods": {"on_each_member's_sign": {"agree": 2, "disagree": 0}, "on_each_pair's_order": {"agree": 1, "disagree": 0}}, "HSE06 against r²SCAN": {"on_each_member's_sign": {"agree": 2, "disagree": 0}, "on_each_pair's_order": {"agree": 1, "disagree": 0}, "mean_difference": 0.05, "mean_absolute_difference_as_percent_of_the_mean_size": 0.0, "mean_absolute_difference_in_changes_between_members_as_percent_of_their_mean_size": 1.0}, "PBEsol against r²SCAN": {"on_each_member's_sign": {"agree": 2, "disagree": 0}, "on_each_pair's_order": {"agree": 1, "disagree": 0}, "mean_difference": 0.06, "mean_absolute_difference_as_percent_of_the_mean_size": 0.0, "mean_absolute_difference_in_changes_between_members_as_percent_of_their_mean_size": 6.9}}}, {"quantity": "C 1s binding energy from the clean face's vacuum level, in eV", "methods_and_checks": ["Plane-wave PAW DFT in VASP 6.6.1, as the difference of total energies with and without a core hole, corrected on a surface for the hole's periodic images. Each functional takes the same structure, which r²SCAN+rVV10 in our DFT code relaxed, mostly from a learned potential's proposal. Each element's binding energies are tied to one measured line, so the functionals' agreement on their size shows little, and it's their changes between members that test them. The runs have a frozen core, and on our test molecules r²SCAN's 2p shifts of Al, Si, P and S were on average 6 to 7% larger than all-electron PySCF's, by up to 0.6 eV, and some metals' were off by as large a share or more. A small shift whose initial- and final-state parts nearly cancel can be off by a larger one. A member with unlike atoms of an element gives the sort that its note names. Unless the quantity names an element, that atom can be of another element from one member to the next, as the one that binds comes first. Outside metals each face has its own zero, its vacuum level, so a change of binding energy between faces includes that of their potentials, and spectra wouldn't show it as it stands. Members can differ in their site and coverage, and their own records have the known errors."], "members": [{"member": "Ta(NMe2)5", "note": "1s of C in C10H31N5Ta, bonded to 3 H and N; its sort is unchecked against measurements", "r²SCAN": 290.03, "HSE06": 290.06, "PBEsol": 289.95}, {"member": "Ta(NtBu)(NEt2)3", "note": "1s of C in C16H40N4Ta, bonded to 2 H, N and C; its sort is unchecked against measurements", "r²SCAN": 290.34, "HSE06": 290.37, "PBEsol": 290.33}], "agreement": {"margin": 0.1, "all methods": {"on_each_member's_sign": {"agree": 2, "disagree": 0}, "on_each_pair's_order": {"agree": 1, "disagree": 0}}, "HSE06 against r²SCAN": {"on_each_member's_sign": {"agree": 2, "disagree": 0}, "on_each_pair's_order": {"agree": 1, "disagree": 0}, "mean_difference": 0.03, "mean_absolute_difference_as_percent_of_the_mean_size": 0.0, "mean_absolute_difference_in_changes_between_members_as_percent_of_their_mean_size": 0.0}, "PBEsol against r²SCAN": {"on_each_member's_sign": {"agree": 2, "disagree": 0}, "on_each_pair's_order": {"agree": 1, "disagree": 0}, "mean_difference": -0.045, "mean_absolute_difference_as_percent_of_the_mean_size": 0.0, "mean_absolute_difference_in_changes_between_members_as_percent_of_their_mean_size": 22.6}}}, {"quantity": "shift from the substrate's own line, of a surface atom that the species has changed, in eV", "methods_and_checks": ["Plane-wave PAW DFT in VASP 6.6.1, as the difference of total energies with and without a core hole, corrected on a surface for the hole's periodic images. Each functional takes the same structure, which r²SCAN+rVV10 in our DFT code relaxed, mostly from a learned potential's proposal. Each element's binding energies are tied to one measured line, so the functionals' agreement on their size shows little, and it's their changes between members that test them. The runs have a frozen core, and on our test molecules r²SCAN's 2p shifts of Al, Si, P and S were on average 6 to 7% larger than all-electron PySCF's, by up to 0.6 eV, and some metals' were off by as large a share or more. A small shift whose initial- and final-state parts nearly cancel can be off by a larger one. A member with unlike atoms of an element gives the sort that its note names. Unless the quantity names an element, that atom can be of another element from one member to the next, as the one that binds comes first. Outside metals each face has its own zero, its vacuum level, so a change of binding energy between faces includes that of their potentials, and spectra wouldn't show it as it stands. Members can differ in their site and coverage, and their own records have the known errors."], "members": [{"member": "Ta(NMe2)5", "note": "1s of surface O bonded to Hf, and to Ta of the species; its sort is unchecked against measurements", "r²SCAN": -0.79, "HSE06": -0.83, "PBEsol": -0.81}, {"member": "Ta(NtBu)(NEt2)3", "note": "1s of surface O bonded to H and Hf, and to Ta of the species; its sort is unchecked against measurements", "r²SCAN": 0.76, "HSE06": 0.76, "PBEsol": 0.63}], "agreement": {"margin": 0.1, "all methods": {"on_each_member's_sign": {"agree": 2, "disagree": 0}, "on_each_pair's_order": {"agree": 1, "disagree": 0}}, "HSE06 against r²SCAN": {"on_each_member's_sign": {"agree": 2, "disagree": 0}, "on_each_pair's_order": {"agree": 1, "disagree": 0}, "mean_difference": -0.02, "mean_absolute_difference_as_percent_of_the_mean_size": 2.6, "mean_absolute_difference_in_changes_between_members_as_percent_of_their_mean_size": 2.6}, "PBEsol against r²SCAN": {"on_each_member's_sign": {"agree": 2, "disagree": 0}, "on_each_pair's_order": {"agree": 1, "disagree": 0}, "mean_difference": -0.075, "mean_absolute_difference_as_percent_of_the_mean_size": 9.7, "mean_absolute_difference_in_changes_between_members_as_percent_of_their_mean_size": 7.1}}}]}